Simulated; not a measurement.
{"formula": "HfAg", "space_group": "P4/nmm", "property": "relaxed structure and ground state", "method": {"name": "r²SCAN", "program": "VASP 6.6.1", "in_general": "The crystal is relaxed with density functional theory in VASP, a plane-wave PAW code, using r²SCAN, a meta-GGA functional, with spin. DFT starts from a learned potential's guess (PET-MAD or PET-OMat) where that lies near the starting structure, and from the starting structure too where the guess goes far. A few collinear magnetic orders are tried wherever a moment survives, and the relaxation keeps the starting symmetry unless such an order lowers it. All this is at 0 K, for perfectly ordered crystals, without zero-point energy, spin–orbit coupling, a Hubbard U or long-range dispersion forces. VASP gives the energies, forces and stresses, and our own optimiser moves the atoms and the cell, with the stress corrected for the finite cutoff.", "caveats": ["In tests, the formation energies of hafnium's oxides and nitrides differed by up to 0.07 eV per atom between programs that used the same functional."]}, "structure": {"origin_choice": 2, "cell": {"a": 3.42, "c": 6.577}, "sites": [["Hf", "2c", 0.25, 0.25, 0.1415], ["Ag", "2c", 0.25, 0.25, 0.6152]], "relaxed_in": "r²SCAN", "starting_structure": "a calculated one from the Materials Project", "before_relaxation": {"space_group": "P4/nmm", "origin_choice": 2, "cell": {"a": 3.422, "c": 6.572}, "sites": [["Hf", "2c", 0.25, 0.25, 0.1415], ["Ag", "2c", 0.25, 0.25, 0.6159]]}}, "values": {"volume_Å3_per_atom": 19.23, "density_g_per_cm3": 12.36, "formation_energy_eV_per_atom": -0.115, "cohesive_energy_eV_per_atom": 4.76, "band_gap_eV": 0.0, "magnetic_order": "none"}, "notes_on_the_results": {"notes": ["Relaxed HfAg: space group P4/nmm, 4 atoms in the primitive cell, 19.23 Å³ per atom, 12.36 g/cm³", "Neighbours: Hf has 6 Ag (4 at 2.90, 1 at 3.12 and 1 at 3.46 Å) and 8 Hf (4 at 3.05 and 4 at 3.42 Å). Ag has 4 Ag at 2.85 Å and 6 Hf (4 at 2.90, 1 at 3.12 and 1 at 3.46 Å) [4 more Ag at 3.42 Å].", "Formation energy: −0.115 eV per atom, from hcp Hf (space group P6_3/mmc) and fcc Ag (space group Fm-3m).", "Cohesive energy: 4.76 eV per atom, from free atoms. The elements' own are Hf 6.43, Ag 2.87. These all leave out spin–orbit coupling, which usually lowers a free atom's energy more than a bound one's, and so would probably lower the crystal's cohesive energy.", "Magnetism: no moments. No lower state came from starting with parallel or opposed spins.", "Band gap (r²SCAN): none, so it is a metal. The density of states at the Fermi level, averaged over about 0.1 eV, is 0.53 per eV per atom."]}, "run_times": {"this_calculation": ["VASP, r²SCAN single point, 9 runs (light settings): from 36 s (4 atoms, 64 k-points, spin-polarised) to 3.7 min (8 atoms, 147 k-points, spin-polarised) on 4 vCPUs (Intel Xeon), summing to 15 min.", "VASP, r²SCAN single point (8 atoms, 150 k-points, spin-polarised, light settings): 2.4 min on 16 vCPUs (Intel Xeon).", "The learned potential PET-OMat, finite-difference Hessian to precondition DFT's relaxation, 2 runs (4 atoms): 10 to 11 s each on 4 vCPUs (AMD EPYC).", "VASP, r²SCAN relaxation (4 atoms, 294 k-points, 2 steps): 73 s on 4 vCPUs (Intel Xeon).", "VASP, r²SCAN relaxation (4 atoms, 1,440 k-points, 2 steps): 2.2 min on 16 vCPUs (AMD EPYC).", "VASP, r²SCAN single point with band energies (4 atoms, 576 k-points, bands at 158 k-points): 97 s on 4 vCPUs (Intel Xeon).", "Together these used 2.5 vCPU-hours."]}}